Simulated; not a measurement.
{"formula": "Rb2TcI4Cl2", "space_group": "C2/m", "property": "altermagnetism and spin splitting", "method": {"name": "r²SCAN+rVV10", "program": "dft", "known_error": "Its classing of a given order agreed with a second analysis for all 137 antiferromagnets in our tests, so it is as sure as the calculated order and structure."}, "notes": ["In the calculated order, spins are opposed in half of the Tc–Tc pairs at 7.54 Å and in half at 7.57 Å. The real crystal's pattern can be another.", "The values leave out spin–orbit coupling.", "The remaining notes are on the crystal's structure and ground state.", "Without a U, the gap in r²SCAN+rVV10 of a compound with moments on an open d shell can be several times too narrow.", "r²SCAN+rVV10 can choose the wrong magnetic order, or give one to a crystal that really has none."], "values": {"is_altermagnet": false, "largest_spin_moment_within_a_sphere_μB": 2.08}, "structure": {"cell": {"a": 12.942, "b": 7.867, "c": 8.001, "beta": 128.56}, "sites": [["Rb", "4i", 0.2483, 0, 0.789], ["Tc", "2a", 0, 0, 0], ["I", "8j", 0.0281, 0.2456, 0.2699], ["Cl", "4i", 0.2308, 0, 0.19]], "relaxed_in": "r²SCAN+rVV10", "starting_structure": "a calculated one from the Alexandria database"}, "ground_state": {"method": "r²SCAN+rVV10", "program": "dft", "energy_above_hull_meV_per_atom": 12, "magnetic_order": "antiferromagnetic"}, "notes_on_the_results": {"notes": ["It isn't an altermagnet, since a translation takes one spin's atoms to the other's, which makes the two spins' bands the same at every k-point. None of the orders that were searched is one."]}}